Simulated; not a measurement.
{"formula": "AgTeS", "space_group": "P1", "property": "band gap under pressure", "method": {"name": "r²SCAN+rVV10, from cells of slightly less and more volume with the shape and atoms relaxed, at 0 K", "program": "dft", "known_error": "In our tests of r²SCAN on nine mostly stiff crystals without moments, the gap's dE/d ln V was on average 1.0 eV from the measured one and its dE/dP 7 meV per GPa, though a soft crystal's error per GPa can be many times that."}, "notes": ["The slopes leave out spin–orbit coupling, which can change them.", "The remaining notes are on the crystal's structure and ground state.", "r²SCAN+rVV10 puts Cu's and Ag's filled d levels too high, so such a compound's gap is typically 0.6 to 1.1 eV too narrow, and can close."], "caution": "Some of these results are doubtful; see the notes after them.", "structure": {"cell": {"a": 4.841, "b": 5.374, "c": 6.514, "alpha": 83.49, "beta": 72.12, "gamma": 63.93}, "sites": [["Ag", "1a", 0, 0, 0], ["Ag", "1a", 0.344, 0.3621, 0.2244], ["Te", "1a", 0.0507, 0.4879, 0.8605], ["Te", "1a", 0.7117, 0.6742, 0.5048], ["S", "1a", 0.4895, 0.8399, 0.1662], ["S", "1a", 0.6002, 0.2688, 0.559]], "relaxed_in": "r²SCAN+rVV10", "starting_structure": "a calculated one from the Alexandria database"}, "values": {"gap_slope_with_pressure_meV_per_GPa": null, "gap_slope_with_log_volume_eV": null, "least_direct_gap_slope_with_log_volume_eV": null, "hydrostatic_bulk_modulus_GPa": null}, "ground_state": {"method": "r²SCAN+rVV10", "program": "dft", "energy_above_hull_meV_per_atom": 98, "band_gap_eV": 0.4, "band_gap_with_spin_orbit_eV": 0.37, "magnetic_order": "none"}, "notes_on_the_results": {"notes": ["Under pressure the cell has a strain that costs next to nothing, so no slope is given.", "Its elastic constants didn't settle whether the structure is mechanically stable, and these results are for it with its symmetry kept.", "The remaining notes are on the crystal's structure and ground state.", "Started from a learned potential's guess instead, DFT relaxes the crystal into another form, with space group P1 and 23.85 Å³ per atom, which is 41 meV per atom lower, and which the energy above the hull doesn't count."]}, "run_times": {"this_property": ["r²SCAN+rVV10 relaxation in a fixed cell, 7 runs (6 atoms, 280 k-points): from 17 s (6 steps) to 51 s (8 steps) on 16 vCPUs, summing to 4.4 min."]}}